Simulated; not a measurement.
{"formula": "Ti5In", "space_group": "P-62m", "property": "magnetic moments under pressure", "method": {"name": "r²SCAN, from cells of slightly less and more volume with the shape and atoms relaxed, at 0 K", "program": "dft", "known_error": "In our tests of r²SCAN on three strongly magnetic metals, the net moment's fall with pressure was within 12% of the measured one in two of them, but three times too small in YFe₂, and in 29 crystals whose d ln m/d ln V was 1 or more, another meta-GGA found no magnetic order in half, and typically differed by a factor of two in the rest."}, "caution": "The crystal's structure or ground state is in some doubt; see the notes after the results.", "structure": {"cell": {"a": 5.105, "c": 4.766}, "sites": [["Ti", "2c", "1/3", "2/3", 0], ["Ti", "3g", 0.3293, 0, 0.5], ["In", "1a", 0, 0, 0]], "relaxed_in": "r²SCAN", "starting_structure": "a calculated one from the Open Quantum Materials Database"}, "values": {"log_moment_slope_with_log_volume": 7.96, "hydrostatic_bulk_modulus_GPa": 109}, "ground_state": {"method": "r²SCAN", "program": "dft", "energy_above_hull_meV_per_atom": 53, "magnetic_order": "ferrimagnetic", "kind_of_order_is_decided_in_this_method": false}, "notes_on_the_results": {"notes": ["With 2% less and more volume (steps of 0.02 in ln V), and the shape and atoms relaxed, in the same magnetic order, the pressure changes by +2.27 and −2.10 GPa, which is a bulk modulus of 109 GPa. Each 1% of volume changes a by 0.34% and c by 0.31%.", "The integral of the spin density's size, which is 0.35 μB per atom, changes by −16.77% when squeezed and by +15.07% when stretched, so d ln m/d ln V is 7.96. The net moment changes by −0.006 and +0.005 μB per formula unit.", "The remaining notes are on the crystal's structure and ground state.", "Another structure of this formula, one from Alexandria in space group Cmmm, lies 46 meV per atom below the crystal.", "The magnetic order is undecided, since the lowest states are too close to rank with confidence. DFT often gives a metal weak moments that the real one lacks, so this one's may not be real."]}, "run_times": {"this_property": ["r²SCAN relaxation in a fixed cell, 6 runs (6 atoms, 900 k-points, spin-polarised): from 49 s (3 steps) to 96 s (2 steps) on 16 vCPUs (Intel Xeon), summing to 7.5 min."]}}